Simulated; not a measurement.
{"formula": "InPO4·H2O", "space_group": "P-1", "property": "spin–orbit splittings at the band edges", "method": {"name": "r²SCAN with spin–orbit coupling", "program": "dft", "known_error": "In our tests on 11 semiconductors with no atom heavier than tellurium, r²SCAN's split-off energies were typically 5% under the measured ones (in Carrier and Wei, arXiv:cond-mat/0403409), while its gaps are usually too narrow, and its spin splittings have had only one test against measurement (Sakano et al., arXiv:1205.3005)."}, "notes": ["The bands, and so the gap, were made self-consistent with spin–orbit coupling, with no atom moved.", "The crystal has an inversion, which with time reversal keeps every level twofold, so no band's spins are split.", "Coordinates of k are in the reciprocal axes of the conventional cell.", "The remaining notes are on the crystal's structure and ground state.", "The gap in r²SCAN is typically 20 to 30% too narrow, by our tests."], "structure": {"cell": {"a": 5.452, "b": 5.532, "c": 6.565, "alpha": 97.46, "beta": 94.56, "gamma": 107.35}, "sites": [["In", "2i", 0.1402, 0.232, 0.2203], ["H", "2i", 0.4161, 0.8733, 0.7873], ["H", "2i", 0.407, 0.8533, 0.2529], ["P", "2i", 0.2317, 0.3762, 0.7446], ["O", "2i", 0.0842, 0.2709, 0.5307], ["O", "2i", 0.1391, 0.1605, 0.8816], ["O", "2i", 0.1715, 0.618, 0.8412], ["O", "2i", 0.4232, 0.0366, 0.2646], ["O", "2i", 0.4732, 0.5646, 0.2507]], "relaxed_in": "r²SCAN", "starting_structure": "a calculated one from the Alexandria database"}, "values": {"r²SCAN_gap_without_the_coupling_eV": 4.35, "r²SCAN_gap_with_the_coupling_eV": 4.35, "valence_top_at": "zone-boundary point k = (0.5, 0, −0.5)", "conduction_bottom_at": "Γ", "valence_spin_splitting_meV": 0, "valence_spin_splitting_coefficient_α_eV_Å": 0, "conduction_spin_splitting_meV": 0, "conduction_spin_splitting_coefficient_α_eV_Å": 0}, "ground_state": {"method": "r²SCAN", "program": "dft", "energy_above_hull_meV_per_atom": 0, "magnetic_order": "none"}, "notes_on_the_results": {"notes": ["Without the coupling, neither edge is a threefold level that lies clear of the other bands, so no split-off energy is given."]}, "run_times": {"this_property": ["r²SCAN+SOC single point with band energies (18 atoms, 60 k-points, with a search for the band edges over many further k-points): 17 s on 16 vCPUs (Intel Xeon)."]}}